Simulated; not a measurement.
{"material": "amorphous SiO₂/largely crystalline HfO₂ with an oxide layer of 75% Zr and 25% Al", "family": "dipole layers between amorphous silica and largely crystalline hafnia", "design": {"dopant": "Zr", "codopant": "Al", "share": 25}, "added_cations_1e14_per_cm2": {"Al": 1.81, "Zr": 5.44}, "method": "Learned potentials made this structure. NEP89 quenched the two films, and PET-MAD relaxed them, and then, with every mass set to 25 u, melted the middle of the stack at 5000 K, held it at 3200 K for 4.5 ps, cooled it to 1400 K in 9 ps and then to 100 K, and relaxed it. r²SCAN at 500 eV (PAW, Γ point, dipole correction) then relaxed it for up to 12 steps, towards 0.12 eV/Å. Atoms tagged 0 stayed where the potentials put them, and those tagged 2 moved as one body. The undoped stacks' and crystalline oxides' values were calculated beforehand in the DFT code, with the same PAW files. A threshold shift is the vacuum step of a blank, which is the same stack with a layer of HfO₂, less this stack's.", "check_against_measurements": "This method missed its check: for six elements, differences between mean shifts were 0.32 V off, where 0.25 was allowed and predicting no change gives 0.44. That supports a large change's direction, and not its size. The other quantities are unchecked. Measured with Al alone, in other stacks: +40 mV for each 10¹⁴/cm² (Suarez-Segovia et al., IEEE Electron Device Letters), and +0.12 V for 0.56 nm of its oxide (Zheng et al., IEEE Transactions on Electron Devices, 2022). No measured shift was compared for Zr.", "limits": "There is no silicon channel, gate metal or fixed charge, and the layer was put at the interface by hand. The potentials have no explicit long-range electrostatics. PET-MAD's energies favour large dipoles more than r²SCAN's do, so it probably exaggerates differences between layers. The slab's free faces can set its gap. The melt's height is fixed by an assumed volume for each oxide, which the added thickness mostly repeats.", "note": "This is one small glass. Its step scatters from glass to glass by 0.6 to 1.2 V, depending on the layer, so only the mean of many is a prediction. A state's shares are as the DFT code divides it among the atoms, and another division would give other shares.", "zero_of_the_shifts": "The blank only adds HfO₂ to HfO₂, which should shift nothing, yet its vacuum step lies 0.26 ± 0.05 V from that of the stack with no layer, for an unknown cause. So the zero of these shifts is unsure by about that much, and those from the blank were mostly more negative than the measured ones. This layer's mean shift is negative from the blank and positive from the stack with no layer, so the calculation doesn't show which way it moves a threshold.", "threshold_shift_of_all_cells_V": {"mean": -0.049, "standard_error": 0.066, "cells": 128, "mean_from_the_stack_with_no_layer": 0.216}, "r2SCAN": {"vacuum_step_hafnia_less_silica_eV": -1.643, "slab_gap_eV": 3.546, "highest_filled_state_shares": {"Si": 0.02, "O": 0.94, "Hf": 0.0, "Al": 0.0, "Zr": 0.03}, "lowest_empty_state_shares": {"Si": 0.0, "O": 0.41, "Hf": 0.59, "Al": 0.0, "Zr": 0.01}, "threshold_shift_V": 0.483, "largest_force_left_eV_per_angstrom": 2.491, "dopants": {"Al": {"effective_coordination_number": 4.6, "oxygen_bond_angstrom": 1.826, "share_of_its_oxygens_on_Si": 0.44, "share_of_its_oxygens_on_Hf": 0.56}, "Zr": {"effective_coordination_number": 5.7, "oxygen_bond_angstrom": 2.118, "share_of_its_oxygens_on_Si": 0.3, "share_of_its_oxygens_on_Hf": 0.73}}, "Si_O_Si_bridges": 41, "oxygens_on_one_Si": 14, "O_O_bonds": 0}, "structure_from_the_learned_potentials": {"cell_angstrom": [10.5, 10.5, 29.0], "elements": "Si Si O O Si O Si O Si Si O O O O O O Si O O Si O O Si O O O O O Si O O O O Si O O Si Si O O Si O Si Si O O Si Si O O O O O O Si O O O O O O O Si O O Si O Si Si O O Si O O O O O O Hf O Hf O O O Hf O O O O O O O Hf O O Hf O O O Hf O Hf Hf Hf Hf O Hf O Hf Hf O Hf O O O O O Hf O O Hf Hf O O Hf Hf O O O O O O O O O Hf Hf O O O Hf O Hf Hf Al O Zr O O O O Zr Zr O O O O Zr O O Zr O O Zr O O Al", "tags": "01010000111000011101111001001111111001100001110001010110001110011110111022211112211121111122122211112122122121122121211221212111121112221121111211111111111111111111111", "positions_angstrom": [[4.026, 0.804, 6.195], [8.859, 4.428, 10.375], [7.85, 9.579, 5.349], [8.156, 5.811, 9.931], [6.425, 9.243, 6.107], [7.815, 1.216, 8.563], [9.622, 6.257, 6.024], [5.628, 2.714, 8.842], [5.077, 7.42, 11.25], [2.668, 2.698, 10.848], [2.104, 5.896, 12.121], [0.784, 2.546, 5.504], [5.471, 4.987, 5.556], [0.204, 5.222, 5.324], [9.85, 6.064, 7.643], [6.194, 7.485, 10.042], [6.887, 2.071, 9.596], [2.076, 9.928, 9.66], [6.724, 6.075, 7.616], [6.719, 6.174, 9.256], [10.188, 4.253, 9.511], [3.488, 3.931, 10.202], [0.212, 3.716, 12.673], [9.876, 7.841, 5.677], [8.093, 5.905, 5.515], [5.904, 0.92, 13.307], [2.8, 4.302, 5.444], [1.184, 4.244, 7.517], [8.474, 9.333, 14.089], [6.057, 1.331, 10.775], [1.499, 6.135, 9.411], [2.208, 1.889, 9.516], [8.147, 4.744, 17.858], [4.69, 4.008, 9.122], [5.664, 5.082, 9.778], [3.598, 0.368, 7.729], [8.024, 10.09, 8.473], [2.135, 6.759, 10.795], [5.142, 8.808, 12.096], [4.524, 2.376, 6.039], [1.084, 0.961, 5.808], [5.212, 10.276, 5.723], [9.383, 9.387, 5.919], [8.895, 10.127, 11.339], [9.387, 4.33, 11.918], [2.787, 7.917, 13.991], [1.238, 4.073, 5.905], [2.177, 0.593, 8.517], [4.113, 4.438, 7.696], [5.304, 6.435, 12.584], [6.049, 7.687, 5.708], [3.662, 7.212, 10.474], [2.629, 0.649, 5.327], [8.249, 9.563, 9.965], [5.368, 1.902, 12.126], [6.734, 9.429, 7.709], [9.28, 9.691, 7.524], [1.032, 0.646, 7.395], [7.829, 3.237, 10.159], [9.949, 2.655, 13.693], [1.184, 8.037, 11.123], [10.432, 10.447, 5.226], [4.257, 4.004, 6.139], [8.366, 1.082, 11.778], [5.962, 6.577, 15.094], [1.402, 9.617, 11.12], [10.477, 10.358, 11.131], [0.467, 5.274, 8.537], [2.519, 9.537, 14.06], [8.541, 9.047, 12.492], [2.137, 10.055, 12.541], [6.55, 6.152, 6.022], [5.367, 9.615, 22.962], [7.833, 8.196, 21.619], [2.818, 9.739, 23.075], [0.917, 0.946, 17.437], [1.306, 2.813, 15.784], [0.042, 0.97, 21.059], [2.192, 2.746, 17.671], [10.341, 9.766, 23.118], [9.669, 1.192, 22.765], [4.436, 2.825, 14.936], [8.925, 9.725, 19.314], [5.282, 4.836, 20.96], [9.436, 4.529, 22.632], [9.64, 8.544, 14.825], [1.141, 9.765, 19.348], [3.234, 8.001, 17.255], [1.145, 6.363, 15.623], [0.118, 4.534, 21.036], [2.929, 6.396, 23.003], [7.857, 4.344, 21.448], [4.913, 1.153, 18.895], [0.433, 2.855, 22.912], [8.302, 6.222, 23.093], [6.589, 9.8, 21.392], [8.982, 0.522, 17.075], [6.39, 10.1, 19.397], [3.578, 2.704, 19.353], [2.067, 6.323, 17.658], [5.397, 1.14, 21.156], [4.749, 7.924, 18.763], [4.072, 8.078, 22.514], [1.762, 2.851, 21.386], [7.439, 2.929, 17.135], [2.585, 8.105, 21.099], [1.474, 9.802, 21.469], [6.17, 3.277, 12.698], [4.124, 0.892, 22.766], [9.654, 4.514, 19.148], [0.101, 8.129, 21.118], [9.494, 7.871, 22.67], [0.242, 6.282, 22.974], [5.359, 7.988, 20.8], [2.663, 4.643, 21.158], [6.389, 4.403, 16.122], [5.65, 1.582, 23.774], [4.612, 4.546, 19.025], [8.863, 6.359, 19.811], [8.52, 2.802, 23.474], [6.798, 6.17, 21.576], [9.947, 7.932, 19.105], [7.908, 0.712, 22.044], [0.962, 2.71, 19.334], [4.192, 4.779, 22.668], [10.47, 4.482, 15.636], [3.523, 6.357, 19.19], [6.124, 8.293, 17.324], [0.514, 4.707, 17.606], [3.348, 2.856, 22.837], [3.834, 9.816, 18.956], [9.29, 2.927, 16.188], [3.174, 4.535, 17.476], [5.421, 6.608, 22.95], [2.602, 0.987, 21.245], [1.556, 6.306, 21.405], [7.913, 2.057, 13.419], [4.057, 9.939, 14.592], [5.88, 4.135, 23.454], [0.649, 8.102, 17.387], [2.259, 9.783, 17.617], [0.962, 6.46, 19.37], [7.531, 9.715, 17.728], [6.71, 2.649, 22.534], [2.094, 6.171, 13.895], [1.351, 3.074, 11.73], [7.124, 6.302, 16.799], [8.908, 0.418, 14.318], [6.167, 0.817, 17.205], [6.957, 9.117, 14.65], [3.763, 2.019, 11.877], [5.176, 1.139, 15.293], [5.218, 8.143, 13.972], [5.921, 6.066, 18.496], [8.813, 2.58, 18.997], [3.493, 5.33, 14.521], [3.49, 1.132, 17.229], [10.05, 0.988, 18.967], [8.646, 7.881, 17.391], [9.042, 5.955, 15.716], [10.423, 1.233, 15.597], [0.736, 4.797, 13.763], [7.047, 2.095, 15.234], [5.239, 4.679, 14.326], [1.55, 10.179, 15.231], [5.952, 2.998, 18.6], [10.071, 7.43, 16.041]]}, "structure_after_r2SCAN": {"cell_angstrom": [10.5, 10.5, 29.0], "elements": "Si Si O O Si O Si O Si Si O O O O O O Si O O Si O O Si O O O O O Si O O O O Si O O Si Si O O Si O Si Si O O Si Si O O O O O O Si O O O O O O O Si O O Si O Si Si O O Si O O O O O O Hf O Hf O O O Hf O O O O O O O Hf O O Hf O O O Hf O Hf Hf Hf Hf O Hf O Hf Hf O Hf O O O O O Hf O O Hf Hf O O Hf Hf O O O O O O O O O Hf Hf O O O Hf O Hf Hf Al O Zr O O O O Zr Zr O O O O Zr O O Zr O O Zr O O Al", "tags": "01010000111000011101111001001111111001100001110001010110001110011110111022211112211121111122122211112122122121122121211221212111121112221121111211111111111111111111111", "positions_angstrom": [[4.026, 0.804, 6.195], [8.841, 4.461, 10.331], [7.85, 9.579, 5.349], [8.102, 5.816, 9.898], [6.425, 9.243, 6.107], [7.815, 1.216, 8.563], [9.622, 6.257, 6.024], [5.628, 2.714, 8.842], [5.058, 7.339, 11.229], [2.671, 2.627, 10.748], [1.931, 5.652, 12.003], [0.784, 2.546, 5.504], [5.471, 4.987, 5.556], [0.204, 5.222, 5.324], [9.85, 6.064, 7.643], [6.132, 7.524, 10.006], [6.888, 2.069, 9.618], [1.987, 9.986, 9.711], [6.724, 6.075, 7.616], [6.683, 6.213, 9.233], [10.086, 4.198, 9.369], [3.535, 3.902, 10.261], [0.182, 3.614, 12.385], [9.876, 7.841, 5.677], [8.093, 5.905, 5.515], [5.721, 0.601, 13.246], [2.8, 4.302, 5.444], [1.184, 4.244, 7.517], [8.284, 8.883, 13.985], [6.029, 1.22, 10.718], [1.535, 6.085, 9.369], [2.29, 1.963, 9.336], [8.126, 4.029, 17.522], [4.691, 4.008, 9.122], [5.64, 5.111, 9.755], [3.598, 0.368, 7.729], [8.024, 10.09, 8.473], [2.086, 6.66, 10.784], [5.074, 8.558, 12.309], [4.524, 2.376, 6.039], [1.084, 0.961, 5.808], [5.212, 10.276, 5.723], [9.383, 9.387, 5.919], [8.82, 9.933, 11.362], [9.605, 4.643, 11.757], [2.748, 7.435, 13.819], [1.238, 4.073, 5.905], [2.177, 0.593, 8.517], [4.113, 4.438, 7.696], [5.364, 6.184, 12.375], [6.049, 7.687, 5.708], [3.598, 7.17, 10.533], [2.629, 0.649, 5.327], [8.277, 9.484, 9.919], [5.269, 1.64, 12.076], [6.734, 9.429, 7.709], [9.28, 9.691, 7.524], [1.032, 0.646, 7.395], [7.825, 3.197, 10.33], [9.625, 2.7, 13.278], [1.101, 7.918, 11.064], [10.432, 10.447, 5.226], [4.257, 4.004, 6.139], [8.221, 0.84, 11.851], [6.243, 5.706, 14.944], [1.355, 9.492, 11.13], [10.418, 10.203, 11.338], [0.467, 5.274, 8.537], [2.528, 9.036, 13.948], [8.381, 8.736, 12.382], [2.201, 9.77, 12.526], [6.55, 6.152, 6.022], [5.084, 8.862, 22.683], [7.55, 7.443, 21.34], [2.535, 8.986, 22.796], [0.801, 0.245, 17.279], [1.076, 2.004, 15.496], [-0.213, 0.265, 20.792], [2.073, 2.106, 17.383], [10.058, 9.014, 22.839], [9.386, 0.44, 22.486], [3.931, 2.248, 14.888], [8.7, 9.041, 19.055], [5.008, 4.084, 20.668], [9.153, 3.777, 22.353], [9.535, 8.169, 14.7], [0.878, 9.0, 19.103], [3.114, 7.344, 16.991], [1.072, 5.833, 15.355], [-0.148, 3.794, 20.763], [2.646, 5.644, 22.724], [7.574, 3.591, 21.169], [4.723, 0.48, 18.66], [0.15, 2.102, 22.632], [8.019, 5.469, 22.814], [6.306, 9.048, 21.113], [8.799, -0.09, 16.916], [6.133, 9.235, 19.079], [3.499, 2.085, 18.946], [2.01, 5.606, 17.333], [5.114, 0.387, 20.877], [4.623, 7.295, 18.542], [3.789, 7.326, 22.234], [1.479, 2.098, 21.107], [7.33, 2.244, 17.125], [2.302, 7.353, 20.82], [1.191, 9.049, 21.19], [6.011, 2.982, 12.782], [3.841, 0.14, 22.487], [9.7, 3.899, 18.817], [-0.161, 7.358, 20.846], [9.211, 7.118, 22.391], [-0.041, 5.529, 22.695], [5.024, 7.353, 20.583], [2.38, 3.891, 20.879], [5.69, 3.895, 16.811], [5.367, 0.83, 23.494], [4.721, 3.895, 18.515], [8.844, 5.653, 19.402], [8.237, 2.049, 23.195], [6.515, 5.418, 21.296], [9.82, 7.311, 18.81], [7.625, -0.041, 21.765], [0.844, 2.056, 19.069], [3.909, 4.027, 22.388], [10.298, 3.782, 15.279], [3.519, 5.631, 18.761], [5.938, 7.537, 17.029], [0.476, 3.913, 17.206], [3.066, 2.104, 22.557], [3.592, 9.158, 18.734], [9.027, 2.208, 15.674], [3.056, 3.853, 17.131], [5.138, 5.856, 22.67], [2.319, 0.235, 20.965], [1.273, 5.553, 21.125], [7.825, 1.765, 13.515], [4.007, 9.361, 14.612], [5.598, 3.382, 23.174], [0.51, 7.471, 17.121], [2.093, 9.057, 17.376], [0.837, 5.655, 19.009], [7.326, 9.028, 17.435], [6.427, 1.896, 22.255], [2.097, 5.697, 13.77], [1.23, 2.84, 11.457], [7.096, 5.703, 16.775], [8.596, 0.009, 14.276], [6.046, 0.167, 16.953], [6.855, 8.534, 14.667], [3.678, 1.823, 11.771], [4.906, 0.615, 15.195], [5.12, 7.378, 13.968], [6.068, 5.586, 18.756], [8.787, 1.937, 18.691], [3.647, 5.1, 14.389], [3.397, 0.485, 16.945], [9.891, 0.266, 18.738], [8.506, 7.282, 17.129], [9.012, 5.362, 15.508], [10.322, 0.447, 15.475], [1.001, 4.157, 13.672], [6.55, 2.082, 15.184], [5.132, 3.871, 14.63], [1.466, 9.519, 15.116], [5.987, 2.143, 18.657], [10.01, 6.842, 15.718]]}, "run_times": ["melt and quench of 2 cells with the learned potential PET-MAD, 64 runs (167 atoms): 2,811 to 7,148 s each on 4 vCPUs (AMD EPYC, Intel Xeon).", "r²SCAN relaxation, 128 runs (167 atoms): 130 to 963 s each on 16 vCPUs (AMD EPYC, Intel Xeon).", "HSE06 single point, 4 runs (167 atoms): 444 to 1,041 s each on 16 vCPUs (AMD EPYC, Intel Xeon)."]}